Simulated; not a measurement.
{"material": "amorphous Ga₂O₃", "defect": "Hf in place of Ga", "method": "These results are calculated by density functional theory, in the hybrid HSE06 unless a key names another functional. The film is modelled by 6 periodic cells, with no surface, which were chosen from 8 for a low energy and a wide gap. First the learned potential PET-MAD-S 1.6 quenched them from the melt at about 50 K/ps, with springs to keep hot anions from pairing. r²SCAN then aged each by keeping whichever of over 100 local disturbances lowered it, and r²SCAN+rVV10 relaxed it to zero stress. Plain r²SCAN then relaxed its atoms once more. Each site is a random Ga atom of a cell. The film only relaxes about the defect, and isn't melted or annealed with it, so an impurity that was there during growth may be bonded otherwise. Our plane-wave PAW DFT code relaxed each charge at fixed volume and spin, first in r²SCAN (500 eV) from distorted starts and from the neighbouring charges' structures, and then in HSE06 (450 eV) from the best of those, at the k-point (¼, ¼, ¼), with Γ too for the band edges. Spin–orbit coupling and zero-point motion are left out. Charged cells have Kumagai and Oba's correction, and vertical levels that of Gake et al., both in our own code, with the film's dielectric constants from perturbation theory in r²SCAN, at Γ in one to three of its cells.", "known_error": "In our tests, mostly on vacancies, H and main-group guests in oxides and nitrides, a site's thermodynamic level in HSE06 moved by 0.05 eV in VASP at the same structures (root mean square), by 0.2 in a cell four times as large, and by 0.2 with 60% more starts, which moved a mean of six sites by 0.1. Most hardly moved, and a few by 1 eV or more. Those starts moved HSE06's vertical levels by 0.4 eV, and formation energies in both HSE06 and r²SCAN by 0.2, apart from two sites in Si₃N₄. Where we compared them, HSE06's gaps of such cells lay from about 1.5 eV under measured ones (SiO₂ and AlN) to about 1 over (Nb₂O₅), so whether a level near an edge is in a real film's gap isn't settled.", "check_against_measurements": "In HSE06, eleven vertical levels in amorphous oxides were 0.9 eV from measured absorption, photoemission and detrapping energies (root mean square), which misses our bar of 0.6, though an absorption also has the attraction that these leave out. The error in a change was 1.2 eV, against 2.1 for predicting none. HSE06's thermodynamic levels in two silicate glasses failed against redox potentials in melts: under 80% of pairs were in order, and changes were worse than predicting none. A melt compensates each charge and these cells don't, and the errors follow the defect's charge, by about 1 eV for each unit.", "definitions": "A level is the Fermi level at which two relaxed charges are equal in energy, whatever barrier lies between them. A vertical level keeps the atoms of its first charge, and has no attraction between electron and hole. Each method's edges are its own highest filled and lowest empty levels of the same cell with nothing added. They can be tail states, and they and the film's own traps can lie on the miscoordinated atoms that a fast quench leaves. U is the level at which a charge gains an electron less that at which it loses one. It is given only at sites where every carrier is on or beside the defect, and the spin on the Hf changes in both steps with no bond between anions made or broken, so its mean needn't be the difference of the mean levels. A carrier counts as spread if under about half of it lies in a sphere of 15 atoms' volume. So small a cell can't hold a shallow, hydrogen-like state. A state with no unpaired electron is spin-restricted. Each method has its own state of each charge, which is the lowest that it found, except that one with a spread carrier has to be 0.7 eV lower to count, and one with a carrier trapped elsewhere 0.5 eV. Charges that weren't tried can be lower, as the film itself can trap further carriers. A bond is any contact within 0.45 Å of the covalent radii's sum that no third atom bridges at over 80°. Formation energies have the Fermi level at the method's own valence edge, and exchange atoms with hcp Hf and α-Ga. They leave out what the glass itself gained, where undoing the defect shows a gain. If the Hf held all the change, its formal valence would be the charge plus 3.", "charges_tried": ["+1", "0", "−1"], "sites": 6, "levels": [{"charges": "+1/0", "above_valence_edge_in_hse06_ev": {"mean": 4.87, "sites": 1}, "below_conduction_edge_in_hse06_ev": {"mean": -1.0, "sites": 1}, "above_valence_edge_by_site_in_hse06_ev": [4.87, null, null, null, null, null], "notes_on_hse06": ["At 5 of the 6 sites there is no value, as a carrier is spread over the cell at charge 0.", "At 1 of the 6 sites it lies above the conduction edge, so charge 0 is at best metastable.", "At 1 of the 6 sites the spin changes on the atoms beside the Hf, and hardly on the Hf itself."]}, {"charges": "0/−1", "above_valence_edge_in_hse06_ev": {"mean": 3.08, "sites": 1}, "below_conduction_edge_in_hse06_ev": {"mean": 0.79, "sites": 1}, "above_valence_edge_by_site_in_hse06_ev": [3.08, null, null, null, null, null], "notes_on_hse06": ["At 3 of the 6 sites there is no value, as a carrier is spread over the cell at charge 0.", "At 2 of the 6 sites there is no value, as a carrier is spread over the cell at charge 0 and −1.", "At 1 of the 6 sites neither charge is the lowest anywhere in the gap.", "At 1 of the 6 sites a carrier lies mainly on the film's atoms beyond the defect's first neighbours at charge −1, in a trap that the film has anyway or that the defect made."]}, {"charges": "+1/−1", "above_valence_edge_in_hse06_ev": {"mean": 3.85, "standard_deviation": 0.2, "sites": 4}, "below_conduction_edge_in_hse06_ev": {"mean": -0.11, "standard_deviation": 0.19, "sites": 4}, "above_valence_edge_by_site_in_hse06_ev": [3.97, 3.84, null, 4.01, null, 3.58], "above_valence_edge_in_r2scan_ev": {"mean": 2.95, "standard_deviation": 0.22, "sites": 4}, "notes_on_hse06": ["At 4 of the 6 sites a carrier lies mainly on the film's atoms beyond the defect's first neighbours at charge −1, in a trap that the film has anyway or that the defect made.", "At 3 of the 6 sites it lies above the conduction edge, so charge −1 is at best metastable.", "At 2 of the 6 sites there is no value, as a carrier is spread over the cell at charge −1."]}], "states_in_hse06": [{"charge": "+1", "sites_where_it_is_the_lowest_of_the_charges_tried_somewhere_in_the_gap": 6, "sites_by_unpaired_electrons": {"0": 6}, "bonds_of_the_added_Hf": {"O": {"mean_number": 5.8, "mean_length_angstrom": 2.09}}, "formation_energy_in_r2scan_ev": {"mean": -5.95, "standard_deviation": 0.65, "sites": 6}}, {"charge": "0", "sites_by_where_its_carriers_lie": {"some spread over the cell": 5, "on or beside the defect": 1}, "sites_where_it_is_the_lowest_of_the_charges_tried_somewhere_in_the_gap": 0, "sites_by_unpaired_electrons": {"1": 1}, "sites_by_element_with_most_spin": {"Ga": 1}, "spin_on_the_added_Hf_where_the_state_has_unpaired_electrons": {"mean": 0.09, "sites": 1}, "bonds_of_the_added_Hf": {"O": {"mean_number": 6.0, "mean_length_angstrom": 2.1}}}, {"charge": "−1", "sites_by_where_its_carriers_lie": {"some trapped elsewhere in the film": 4, "some spread over the cell": 2}, "sites_where_it_is_the_lowest_of_the_charges_tried_somewhere_in_the_gap": 1, "sites_by_unpaired_electrons": {"0": 4}, "bonds_of_the_added_Hf": {"O": {"mean_number": 5.8, "mean_length_angstrom": 2.07}}, "formation_energy_in_r2scan_ev": {"mean": 0.26, "standard_deviation": 0.76, "sites": 4}}], "film": {"cells": 6, "atoms_in_a_cell": {"Ga": 42, "O": 63}, "atoms_of_all_its_cells_by_number_of_bonds_in_r2scan": {"Ga": {"4": 111, "5": 120, "6": 21}, "O": {"2": 10, "3": 322, "4": 46}}, "density_in_r2scan_rvv10_g_per_cm3": 5.35, "static_dielectric_constant_in_r2scan": 11.3, "electronic_dielectric_constant_in_r2scan": 3.55, "gap_in_hse06_ev": 3.75, "gap_in_r2scan_ev": 2.55, "cells_found_to_trap_one_hole_stably_with_nothing_added_in_hse06": "6 of 6", "level_of_that_hole_above_valence_edge_in_hse06_ev": {"mean": 0.84, "standard_deviation": 0.19, "sites": 6}, "cells_found_to_trap_one_electron_stably_with_nothing_added_in_hse06": "0 of 6"}, "run_times": ["a batch of r²SCAN relaxations in our DFT code, 70 runs (105 atoms): 14 to 563 s each on 16 vCPUs (AMD EPYC).", "a batch of r²SCAN single points in our DFT code, 6 runs (105 atoms): 9 to 13 s each on 16 vCPUs (AMD EPYC).", "a batch of HSE06 relaxations in our DFT code, 35 runs (105 atoms): 72 to 1,140 s each on 16 vCPUs (AMD EPYC).", "a batch of HSE06 single points in our DFT code, 6 runs (105 atoms): 29 to 35 s each on 16 vCPUs (AMD EPYC)."]}